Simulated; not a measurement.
{"formula": "Ta2FeRh", "space_group": "P4/mmm", "property": "relaxed structure and formation energy", "method": {"name": "r²SCAN", "program": "dft", "known_error": "On magnetic metals in our tests, it missed measured formation enthalpies by 0.08 eV per atom and volumes by 2% on average. Its competing phases and elements may have used any of our builds. Put on one zero, their energies agreed within 0.13 meV per atom in nine of ten, but about one magnetic run in fifty ended in another state."}, "notes": ["A learned potential took the relaxation's first steps, and DFT finished it. No distortion of lower symmetry was looked for, except any that an order of spins or orbitals brings, so the crystal may be unstable against one.", "The values with spin–orbit coupling rest on a further run, with no atom moved and the spins started along c. All the others leave it out.", "The hull is built from a list of measured and predicted phases of these elements, in the same method. Most of those were relaxed by a learned potential and then loosely by DFT, which in a few left the potential's cell as it was.", "In our tests the cohesive energies of 22 transition metals missed by 0.4 eV per atom on average, and a compound carries its elements' errors in proportion.", "The states at the Fermi level are averaged over about 0.1 eV.", "The formation energy is relative to bcc Ta, ferromagnetic bcc Fe and fcc Rh.", "Our list of phases has no other structure of this formula, so none was compared.", "r²SCAN puts the magnetic metals Cr, Fe and Co too low in energy beside many of their compounds, so one that has been made can seem unstable, most of all where that element is among its competing phases. In our tests, the formation energies of CoSb, Co₂P, Zr₂Co, HfCo₂, FeGe, FeSi and Cr₃Si lay about 0.1 to 0.2 eV per atom above measured ones, but those of Pt's alloys with Cr or Fe (CrPt₃, FePt, FePt₃ and Fe₃Pt) lay about as far below.", "r²SCAN can give a metal moments that are too large, or that the real one lacks, and can choose the wrong order."], "caution": "Some of these results are doubtful; see the notes after them.", "structure": {"cell": {"a": 2.993, "c": 6.747}, "sites": [["Ta", "2g", 0, 0, 0.2339], ["Fe", "1c", 0.5, 0.5, 0], ["Rh", "1d", 0.5, 0.5, 0.5]], "relaxed_in": "r²SCAN", "before_relaxation": {"source": "a calculated one from the Alexandria database", "space_group": "P4/mmm", "cell": {"a": 2.905, "c": 7.172}, "sites": [["Ta", "2g", 0, 0, 0.2313], ["Fe", "1c", 0.5, 0.5, 0], ["Rh", "1d", 0.5, 0.5, 0.5]]}}, "values": {"formation_energy_eV_per_atom": -0.214, "energy_above_hull_meV_per_atom": 105, "cohesive_energy_eV_per_atom": 6.72, "band_gap_eV": 0.0, "states_at_fermi_level_per_eV_per_atom": 1.01, "unenhanced_sommerfeld_coefficient_mJ_per_K2_per_mol_of_atoms": 2.38, "density_g_per_cm3": 14.3, "volume_Å3_per_atom": 15.11, "magnetic_order": "ferrimagnetic", "kind_of_order_is_decided_in_this_method": false, "net_moment_μB_per_formula_unit": 0.24, "formation_energy_with_spin_orbit_eV_per_atom": -0.223, "band_gap_with_spin_orbit_eV": 0.0, "states_at_fermi_level_with_spin_orbit_per_eV_per_atom": 1.01, "dimensions_of_bonding": 3, "is_polar": false, "nearest_neighbours_Å": {"Ta–Fe": 2.64, "Ta–Rh": 2.78}, "neighbours": {"Ta": "4 Fe at 2.64 Å, 4 Rh at 2.78 Å and 5 Ta (4 at 2.99 and 1 at 3.16 Å)", "Fe": "8 Ta at 2.64 Å and 4 Fe at 2.99 Å", "Rh": "8 Ta at 2.78 Å and 4 Rh at 2.99 Å"}, "shortest_distances_of_other_pairs_Å": {"Fe–Rh": 3.37}, "lowest_mixture_of_other_formulas": [{"formula": "Ta3Rh", "space_group": "Pm-3n", "share_of_atoms": 0.4, "formation_energy_eV_per_atom": -0.364, "structure_is_by_analogy": true}, {"formula": "TaFe2", "space_group": "P6_3/mmc", "share_of_atoms": 0.375, "formation_energy_eV_per_atom": -0.083, "structure_is_from": "the Materials Project"}, {"formula": "TaRh2", "space_group": "I4_1/amd", "share_of_atoms": 0.225, "formation_energy_eV_per_atom": -0.633, "structure_is_from": "our own calculations"}], "energy_above_that_mixture_meV_per_atom": 105}, "notes_on_the_results": {"notes": ["Another order lies about as low in the rougher runs, and the net moment is small, so the kind of order isn't decided."]}, "run_times": {"relaxation_and_ground_state": ["The learned potential PET-OMat, first guess at the structure, which DFT may not use (4 atoms): 10 s on 4 vCPUs (AMD EPYC).", "r²SCAN single point, 11 runs: from 8 s (4 atoms, 576 k-points, light settings) to 32 s (8 atoms, 288 k-points, spin-polarised, light settings) on 4 vCPUs (Intel Xeon), summing to 3.5 min.", "r²SCAN single point, 2 runs (spin-polarised): 7 s (16 atoms, 144 k-points, light settings) and 28 s (8 atoms, 1,734 k-points) on 16 vCPUs.", "r²SCAN relaxation, 2 runs (4 atoms): 15 s (600 k-points, 6 steps) and 40 s (648 k-points, spin-polarised, 9 steps) on 4 vCPUs (Intel Xeon).", "r²SCAN relaxation, 6 runs (spin-polarised): from 10 s (4 atoms, 3,388 k-points, 5 steps) to 54 s (8 atoms, 1,734 k-points, 5 steps) on 16 vCPUs, summing to 2.7 min.", "r²SCAN single point, 2 runs (4 atoms, spin-polarised, light settings): 48 s (486 k-points) and 1.8 min (512 k-points) on 4 vCPUs (Intel Xeon).", "r²SCAN single point with band energies (8 atoms, 1,734 k-points, bands at 198 k-points, spin-polarised): 25 s on 16 vCPUs (AMD EPYC).", "r²SCAN single point with density of states (8 atoms, 200 k-points, 1,600-point k-mesh for the density of states, spin-polarised): 19 s on 16 vCPUs (Intel Xeon).", "r²SCAN+SOC single point with density of states (8 atoms, 200 k-points, 1,600-point k-mesh for the density of states): 19 s on 16 vCPUs (AMD EPYC).", "Together these used 98 vCPU-minutes."]}}